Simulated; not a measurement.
{"formula": "NaAg2SeCl8", "space_group": "P2/m", "property": "effective masses", "method": {"name": "r²SCAN+rVV10 without spin–orbit coupling or phonons, as the bare bands' conductivity masses, averaged over each edge's carriers at 300 K", "program": "The DFT code and BoltzTraP2 26.3.1"}, "notes": ["A carrier's mass is the harmonic mean over directions.", "The distance to the next band is the least at one k-point, among the states within 0.1 eV of the edge.", "The moments are held in their order, which a real crystal may have lost at 300 K. Another order, even of nearly the same energy, can halve or double a heavy mass.", "Values are capped at 50 mₑ. A heavier mass is only rough, and the interpolation's noise can make it far too light.", "The remaining notes are on the crystal's structure and ground state.", "r²SCAN+rVV10 can choose the wrong magnetic order, or give one to a crystal that really has none."], "caution": "Some of these results are doubtful; see the notes after them.", "structure": {"cell": {"a": 5.971, "b": 7.687, "c": 6.324, "beta": 94.41}, "sites": [["Na", "1a", 0, 0, 0], ["Ag", "2l", 0.5, 0.2444, 0.5], ["Se", "1b", 0, 0.5, 0], ["Cl", "2m", 0.2517, 0, 0.3656], ["Cl", "2n", 0.2633, 0.5, 0.3358], ["Cl", "4o", 0.2258, 0.2802, 0.8509]], "relaxed_in": "r²SCAN+rVV10", "starting_structure": "a calculated one from the Alexandria database"}, "values": {"electron_mass_mₑ": 7.0, "electron_masses_by_direction_mₑ": {"along b": 2.8, "at 10° from [101]": 15, "at 7° from [10−1]": "over 50"}, "electron_density_of_states_mass_mₑ": 11, "effective_density_of_conduction_states_at_300_K_per_cm3": 9.6e+20, "distance_to_the_next_conduction_band_of_its_spin_eV": 0.63, "hole_mass_mₑ": 2.2, "hole_masses_by_direction_mₑ": {"at 3° from [101]": 0.95, "along b": 3.7, "at 6° from [10−1]": 24}, "hole_density_of_states_mass_mₑ": 4.3, "effective_density_of_valence_states_at_300_K_per_cm3": 2.2e+20, "distance_to_the_next_valence_band_of_its_spin_eV": 0.02}, "ground_state": {"method": "r²SCAN+rVV10", "program": "dft", "energy_above_hull_meV_per_atom": 64, "magnetic_order": "antiferromagnetic"}, "notes_on_the_results": {"notes": ["Electrons: 2.83 mₑ along b, 14.6 at 10° from [101] and 130 at 7° from [10−1], with a harmonic mean of 6.98. Their density-of-states mass, with all bands and valleys, is 11.3 mₑ. At the edge's own wavevector, the next band of its spin lies 1.27 eV higher. Among the states within 0.1 eV of the edge, that vertical distance falls to about 0.63 eV.", "The gap of these bands, 0.22 eV, is well under HSE06's, 0.45, so their edges may be other states than the real ones, or have other shapes.", "The magnetic cell is twice as large as the crystal's primitive cell. That folds the bands, so the next band can be the same one, brought from another wavevector.", "The remaining notes are on the crystal's structure and ground state.", "The crystal's strongest bonds, judged by their lengths, formed layers before its relaxation, and now form a three-dimensional network.", "In r²SCAN+rVV10, a gap as narrow as this crystal's is often half the real one, or less."], "on_the_method": {"known_error": "We have no test on magnets or on bands as narrow as its electrons', whose masses depend strongly on the functional, and whose real carriers often hop as small polarons."}}, "run_times": {"this_property": ["r²SCAN+rVV10 single point with band energies, 6 runs (24 atoms, 192 k-points, spin-polarised): from 52 s (bands at 1 k-point) to 7.0 min (bands at 320 k-points) on 16 vCPUs (Intel Xeon), summing to 20 min.", "BoltzTraP2, band interpolation and Boltzmann transport (24 atoms, 10 bands, 541 irreducible k-points): 5 s on 4 vCPUs (Intel Xeon).", "Together these used 5.2 vCPU-hours."]}}